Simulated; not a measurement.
{"formula": "EuSbO4", "space_group": "P2_1/c", "property": "lattice thermal conductivity", "of": {"temperature_K": 300}, "method": {"name": "the phonons' Boltzmann equation with three-phonon, four-phonon and isotope scattering but none by spins, and wave-like tunnelling between branches, on forces from r²SCAN", "program": "The DFT code, phono3py 4.13 and FourPhonon 1.3, with our own scripts for the force constants", "known_error": "In our test of r²SCAN near 300 K on 44 crystals that are bonded in three dimensions, it lay typically 13% above single crystals' measured values and 50% above polycrystals', and one in ten was off by a factor of 2. None of those was a metal or a magnet, or held hydrogen."}, "notes": ["The crystal is taken as perfectly ordered, and any mixing of its elements on one kind of site, as in a solid solution, would usually lower the conductivity, and greatly if their masses differ widely.", "The conductivity is a mean over directions, for the perfect lattice as it is at 0 K, whether or not that survives to this temperature.", "The force constants were fitted to the forces in 70 randomly displaced supercells, with Born charges found by perturbation theory with PBEsol+U, on the crystal as relaxed in that, with a U of 8.8 eV on Eu.", "The forces are those of the ferromagnetic state that was calculated, at 0 K. Heat that the spins carry is left out, and so is their scattering of phonons. That scattering would lower the lattice's part, above all where the spins are disordered. In our test at 300 K, MnF₂, MnO and MnTe, and NiO and Fe₂O₃ with a U, came out at 0.7 to 1.4 times their measured conductivities, but Cr₂O₃ at 3.4 times.", "The strongest bonds set the cubic forces' share, which says little of a loosely held atom.", "The carriers' medians are weighted by the heat that each mode carries, and that of the free path needn't be the product of the other two. These medians follow whichever modes still carry the heat, so more scattering can raise them.", "Branches are counted from the lowest at each wavevector.", "The phonons' mesh has 225 wavevectors, and a listed mode's share of the heat is that of all its equivalent wavevectors together. The modes nearest Γ also stand for the longer waves that the mesh misses, so their shares, and those of the lowest frequencies, depend on the mesh.", "Tunnelling between branches is in the conductivity, and is left out of the shares of the heat and of the medians.", "The heat capacity and the diffusivity too are the vibrations' alone.", "Wavevectors q are in the reciprocal axes of the conventional cell.", "The values leave out spin–orbit coupling.", "The remaining notes are on the crystal's structure and ground state.", "r²SCAN puts Eu's filled 4f levels too high, which narrows the gap of a compound of divalent Eu or closes it, and its volume can be 5% too small. It also binds trivalent Eu too weakly, by about 0.6 eV for each Eu atom beyond its usual error, in our test against measurement.", "Beside the open 4f shell of trivalent Ce, Eu or Yb, the gap in r²SCAN usually opens at the 4f levels, and was 4 to 8 times too narrow in our tests on five oxides.", "r²SCAN can choose the wrong magnetic order, or give one to a crystal that really has none."], "caution": "The crystal's structure or ground state is in some doubt; see the notes after the results.", "values": {"conductivity_W_per_m_K": 5.6, "conductivity_by_axis_W_per_m_K": {"a": 3.7, "b": 6.4, "c": 6.7}, "isotopically_pure_conductivity_W_per_m_K": 5.7, "conductivity_in_100_nm_grains_W_per_m_K": 3.6, "conductivity_by_axis_within_one_100_nm_grain_W_per_m_K": {"a": 2.3, "b": 4.2, "c": 4.2}, "frequency_below_which_heat_is_carried_in_100_nm_grains_cm-1": {"50%": 76, "90%": 248}, "percent_of_heat_by_the_lowest_three_branches_in_100_nm_grains": 53, "lattice_thermal_diffusivity_mm2_per_s": 2.3, "isochoric_heat_capacity_MJ_per_m3_K": 2.47, "heat_carriers": {"median_free_path_nm": 49, "median_speed_km_per_s": 2.9, "median_lifetime_ps": 14, "percent_of_heat_capacity_that_carries_half_the_heat": 0.51}, "frequency_below_which_heat_is_carried_cm-1": {"50%": 56, "90%": 171}, "percent_of_heat_by_frequency_cm-1": {"0 to 50": 40, "50 to 100": 34, "100 to 150": 13, "150 to 200": 5, "200 to 250": 2, "250 to 300": 1, "over 300": 5}, "percent_of_heat_by_branch": {"1": 19, "2": 27, "3": 23, "4": 3, "5": 2, "6": 1, "7 to 72": 25}, "modes_that_carry_the_most_heat": [{"branch": 3, "at": "q = (0, 0, 1/5)", "equivalent_wavevectors": 2, "frequency_cm-1": 56, "speed_km_per_s": 5.9, "lifetime_ps": 37, "percent_of_heat": 5.8}, {"branch": 3, "at": "q = (0, 1/9, 0)", "equivalent_wavevectors": 2, "frequency_cm-1": 43, "speed_km_per_s": 6.1, "lifetime_ps": 44, "percent_of_heat": 5.3}, {"branch": 1, "at": "q = (0, 0, 1/5)", "equivalent_wavevectors": 2, "frequency_cm-1": 25, "speed_km_per_s": 2.9, "lifetime_ps": 99, "percent_of_heat": 3.8}, {"branch": 2, "at": "q = (1/5, 0, 0)", "equivalent_wavevectors": 2, "frequency_cm-1": 27, "speed_km_per_s": 2.9, "lifetime_ps": 91, "percent_of_heat": 3.5}, {"branch": 3, "at": "q = (0, 1/9, 1/5)", "equivalent_wavevectors": 4, "frequency_cm-1": 70, "speed_km_per_s": 5.7, "lifetime_ps": 14, "percent_of_heat": 3.2}, {"branch": 2, "at": "q = (1/5, 1/9, 0)", "equivalent_wavevectors": 4, "frequency_cm-1": 36, "speed_km_per_s": 3.2, "lifetime_ps": 40, "percent_of_heat": 3.0}, {"branch": 3, "at": "q = (1/5, 0, 0)", "equivalent_wavevectors": 2, "frequency_cm-1": 49, "speed_km_per_s": 5.3, "lifetime_ps": 22, "percent_of_heat": 2.9}, {"branch": 1, "at": "q = (1/5, 1/9, 0)", "equivalent_wavevectors": 4, "frequency_cm-1": 35, "speed_km_per_s": 3.2, "lifetime_ps": 39, "percent_of_heat": 2.8}], "heat_capacity_weighted_anharmonic_linewidth_percent_of_frequency": 1.6, "cubic_forces_at_classical_thermal_displacements_percent_of_harmonic": 14, "four_phonon_percent_of_heat_carrying_phonons_scattering": 6, "tunnelling_percent_of_conductivity": 6}, "structure": {"cell": {"a": 7.652, "b": 5.416, "c": 7.578, "beta": 99.72}, "sites": [["Eu", "4e", 0.1444, 0.228, 0.3958], ["Sb", "4e", 0.3371, 0.7316, 0.1959], ["O", "4e", 0.12, 0.519, 0.1708], ["O", "4e", 0.1683, 0.5006, 0.6274], ["O", "4e", 0.331, 0.6334, 0.9418], ["O", "4e", 0.4393, 0.0878, 0.8036]], "relaxed_in": "r²SCAN", "starting_structure": "a calculated one from the Materials Project"}, "ground_state": {"method": "r²SCAN", "program": "dft", "energy_above_hull_meV_per_atom": 0, "magnetic_order": "ferromagnetic", "kind_of_order_is_decided_in_this_method": false}, "notes_on_the_results": {"notes": ["The conductivity would be 7% higher without four-phonon scattering, and 1% lower in the relaxation-time approximation.", "Our own correction for the longest sound waves, which phono3py's mesh samples poorly, gives 18% of the conductivity.", "The grains' walls are taken to scatter every phonon. The conductivity in grains includes 0.36 W/(m K) of tunnelling, which was calculated again with the walls' scattering added to the modes' widths. The values by axis within one grain include tunnelling.", "Tunnelling isn't calculated again for the mean values without four-phonon scattering and with one isotope of each element, but is held at 0.36 W/(m K).", "By the fitted force constants, the lowest optical mode at Γ is 76 cm⁻¹, with 80% of its kinetic energy on Eu and 12% on Sb; and the lowest mode of the waves that double the cell, at q = (1/2, 0, 0), is 25 cm⁻¹, with 43% of its kinetic energy on Eu, 35% on Sb and 21% on O. Under 40 cm⁻¹ the fit can be off by tens of cm⁻¹, and can hide a weak instability. A mode can be low because its atoms are heavy, so these shares needn't show which atom is held most loosely.", "A separate calculation of its harmonic spectrum, by frozen waves, found no imaginary mode at its own wavevectors.", "The remaining notes are on the crystal's structure and ground state.", "Its Eu has a moment of about 6 μB, which marks it as trivalent, or nearly so. The real trivalent ion has no moment in its ground state, since its orbital moment, which is left out here, cancels its spin. r²SCAN also puts its one empty majority-spin 4f level at or just above the Fermi level, which closes any real gap or makes it far too narrow.", "The magnetic order is undecided, since the lowest states are too close to rank with confidence."]}, "run_times": {"this_property": ["Drawing of randomly displaced supercells: 3 s on 4 vCPUs (AMD EPYC).", "r²SCAN single point, 74 runs (spin-polarised): from 24 s (72 atoms, 2×2×2 k-mesh) to 2.7 min (72 atoms, 12 k-points) on 16 vCPUs, summing to 85 min.", "PBEsol+U single point, 4 runs (24 atoms, spin-polarised): from 11 s (18 k-points, light settings) to 31 s (32 k-points) on 4 vCPUs, summing to 75 s.", "PBEsol+U single point (24 atoms, 120 k-points, spin-polarised): 26 s on 16 vCPUs (AMD EPYC).", "PBEsol+U search for the lowest filling of the orbitals, 2 runs (24 atoms, 12 k-points, spin-polarised, light settings): 42 s to 3.2 min each on 4 vCPUs.", "PBEsol+U relaxation (24 atoms, 32 k-points, spin-polarised, 6 steps): 21 s on 16 vCPUs (Intel Xeon).", "PBEsol+U single point with band energies, 2 runs (24 atoms, 120 k-points, spin-polarised): 20 s (bands at 16 k-points) and 32 s (bands at 93 k-points) on 16 vCPUs (AMD EPYC).", "PBEsol+U DFPT permittivity and Born charges with their ground state (24 atoms, 54 k-points, 96-point k-mesh for the field's response in a reduced basis, spin-polarised): 6.2 min on 16 vCPUs (AMD EPYC).", "phono3py and FourPhonon, phonon Boltzmann transport with three-phonon scattering and randomly sampled four-phonon processes, after a fit of force constants to given forces (24 atoms, 225 three-phonon q-points): 8.5 min on 16 vCPUs (AMD EPYC).", "Together these used 27 vCPU-hours."]}}